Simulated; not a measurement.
{"formula": "CdMnH2F8", "space_group": "C2/m", "property": "refractive index and optical absorption", "method": {"name": "r²SCAN+U+rVV10 by independent particles, moved to HSE06's gap, without excitons, local fields, phonons or spin–orbit coupling", "program": "dft", "known_error": "We have no test on magnets, and in our tests on 54 other crystals with direct gaps over 1.2 eV, it missed the refractive index measured below the gap by 3% on average."}, "notes": ["In a magnet one shift for all transitions is crude, and those within an ion's own shell, which colour many such crystals, are missing. Local fields would lower the index and the absorption most for light polarised perpendicular to its chains.", "The onsets share the error of HSE06's gap. In our tests on 44 magnetic insulators of 3d metals, HSE06 missed the measured gap, mostly an edge of absorption, by 0.7 eV on average, and was usually too wide.", "Coordinates of k are in the reciprocal axes of the conventional cell.", "The remaining notes are on the crystal's structure and ground state.", "In our tests on five chlorides and bromides, the gap in r²SCAN with a U was up to 1.5 eV too narrow. We have tested no fluoride, whose gap may be several eV too narrow.", "r²SCAN+U+rVV10 can choose the wrong magnetic order, or give one to a crystal that really has none."], "caution": "The crystal's structure or ground state is in some doubt; see the notes after the results.", "structure": {"cell": {"a": 7.986, "b": 5.511, "c": 6.376, "beta": 94.32}, "sites": [["Cd", "2a", 0, 0, 0], ["Mn", "2c", 0, 0, 0.5], ["H", "4i", 0.2767, 0, 0.7724], ["F", "4i", 0.2252, 0, 0.5496], ["F", "4i", 0.2793, 0, 0.9278], ["F", "8j", 0.0121, 0.2243, 0.2926]], "relaxed_in": "r²SCAN+U+rVV10 (U = 1.7 eV on Mn)", "starting_structure": "a calculated one from the Alexandria database"}, "values": {"refractive_index_at_long_wavelengths": 1.55, "electronic_permittivity": 2.42, "refractive_index_at_589_nm": 1.57, "refractive_index_at_589_nm_by_polarisation": {"along b": 1.52, "at 6° from a": 1.57, "nearly perpendicular to the ab plane": 1.63}, "birefringence_at_long_wavelengths": 0.1, "birefringence_at_589_nm": 0.105, "abbe_number": 42, "onset_of_direct_absorption_at_1_per_μm_eV": 5.74, "onset_above_band_gap_eV": 0.69, "onset_of_direct_absorption_at_10_per_μm_eV": 6.28, "direct_absorption_at_589_nm_per_μm": 0, "efficiency_of_an_ideal_solar_cell_0.5_μm_thick_by_direct_absorption_percent": 0.0}, "ground_state": {"method": "r²SCAN+U+rVV10", "program": "dft", "energy_above_hull_meV_per_atom": 60, "magnetic_order": "ferromagnetic", "kind_of_order_is_decided_in_this_method": false}, "notes_on_the_results": {"notes": ["Every transition is moved up by 1.66 eV, which makes the least direct gap 5.26 eV, as in HSE06. The band gap in HSE06 is 5.05 eV, and without phonons nothing is absorbed between the two.", "The transition across r²SCAN+U+rVV10's least direct gap, at the zone-boundary point k = (1, 0, −0.5), is forbidden or nearly so: its Kane energy 2|p|²/m is under 0.01 eV. The first transition at that point whose mean Kane energy is 1 eV or more lies 1.94 eV higher.", "Direct absorption that is under 1 per μm, but can still matter in a thick piece, begins at the least direct gap of 5.26 eV.", "Some polarisation reaches 1 per μm at 5.63 eV, and at 5.84 eV all of them do, a spread of 0.21 eV. The first polarisation lies at 42° from a and the last along b, 90° apart.", "Up to 12 eV, the mean ε₂, smoothed by 0.1 eV, has peaks of 2.2 at 6.7 eV, 2.3 at 7.3 eV, 3.1 at 8.2 eV and 2.1 at 9.5 eV.", "The remaining notes are on the crystal's structure and ground state.", "The magnetic order is undecided, since the lowest states are too close to rank with confidence.", "The gap depends on the order: in r²SCAN+U+rVV10 and on the same k-points, another state, with opposed spins and no net moment, has a gap that is 0.27 eV wider."]}, "run_times": {"this_property": ["HSE06 single point with band energies (12 atoms, 45 k-points, bands at 5 k-points, spin-polarised): 22 s on 16 vCPUs (Intel Xeon).", "r²SCAN+U+rVV10 single point with independent-particle optics (12 atoms, 288 k-points, 72-point k-mesh for the optics, 86 bands, k·p interpolation between the k-points, spin-polarised): 49 s on 16 vCPUs (Intel Xeon).", "r²SCAN+U+rVV10 single point with independent-particle optics (12 atoms, 288 k-points, 1 k-point for the optics, 25 empty bands, spin-polarised): 35 s on 16 vCPUs (Intel Xeon).", "Together these used 28 vCPU-minutes."]}}